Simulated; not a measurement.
{"formula": "Ag6Zn2Al3", "space_group": "R-3m", "property": "optical response and colour of a metal", "method": {"name": "r²SCAN", "program": "dft", "known_error": "In our tests on 21 metals, its reflectance near 633 nm missed the measured one by 4 percentage points in the median, but by 19 to 28 in copper, TiN and AuAl₂, and in an earlier test by 38 in VN."}, "notes": ["The spectrum is that of independent particles, without local fields or spin–orbit coupling. The free electrons' damping isn't calculated, but taken as 0.1 eV. The transitions between bands are smeared by 0.1 eV, and their lifetimes, which would smooth peaks and dips, are left out.", "A reflectance is a flat surface's at normal incidence, and the colour is that of its mirror reflection in daylight. They and ε are means over polarisations. The film is free-standing and has that mean ε, and the sunlight is AM1.5G. The sphere is far smaller than the wavelength, and a value for a range is a mean over photon energy.", "r²SCAN puts the filled d bands of Ag too high, so any transitions from them begin too low, in a true metal by some tenths of an eV.", "The lowest plasmon is taken as the first energy at which ε₁ rises through zero with an ε₂ under 2, or under 5 if that zero is sharp. The strongest peak of energy loss can lie far higher. Over 8 eV ε₁ often grazes zero, so the plasmon can be many eV wide, and another zero could have counted. Its energy hasn't been tested against measurement."], "values": {"unscreened_plasma_energy_of_free_electrons_eV": 6.54, "least_unscreened_plasma_energy_over_polarisations_eV": 6.28, "polarisation_of_plasmon_and_onset": "none, as they are those of the mean ε", "lowest_plasmon_eV": 9.67, "interband_onset_eV": null, "reflectance_percent": {"450 nm": 77, "550 nm": 81, "633 nm": 81, "650 nm": 81}, "permittivity_at_633_nm": {"ε1": -26, "ε2": 18}, "interband_ε2": {"0.5 eV": 128, "0.75 eV": 89, "1 eV": 67, "1.25 eV": 34, "1.5 eV": 25, "2 eV": 16, "3 eV": 6.1, "5 eV": 3.1}, "plasmonic_quality_−ε1/ε2_at_633_nm": 1.5, "colour_CIELAB": {"L*": 92, "a*": 0, "b*": 3, "C*": 3}, "sunlight_absorbed_by_an_opaque_piece_percent": 19, "daylight_through_a_10_nm_film_percent": 22, "width_of_hyperbolic_range_eV": 0.0, "absorption_of_a_small_sphere_in_water_um2_per_um3": {"400 to 700 nm": 11, "700 to 1350 nm": 2.1}, "mean_interband_ε2_from_800_to_2500_nm": 64}, "structure": {"cell": {"a": 2.897, "c": 73.807}, "sites": [["Ag", "6c", 0, 0, 0.0909], ["Ag", "6c", 0, 0, 0.1829], ["Ag", "6c", 0, 0, 0.3637], ["Zn", "6c", 0, 0, 0.4542], ["Al", "3a", 0, 0, 0], ["Al", "6c", 0, 0, 0.2726]], "relaxed_in": "r²SCAN", "starting_structure": "a calculated one from the Alexandria database"}, "ground_state": {"method": "r²SCAN", "program": "dft", "energy_above_hull_meV_per_atom": 39, "magnetic_order": "none"}, "notes_on_the_results": {"notes": ["The free electrons' plasma energy is 6.54 eV (6.7 across c and 6.3 along c). With the transitions between bands, the lowest plasmon lies at 9.67 eV, where the mean ε₁ rises through zero and ε₂, with the free electrons' part, is 1.6.", "The mean ε₂ of the transitions between bands is already over 1 at 0.3 eV, the lowest energy that is looked at, so no onset is given. A clear window, in which it stays under 1 just above the plasmon, is looked for only where the plasmon lies under 5 eV.", "At 633 nm, by axis, ε is −31 + 15i across c and −16 + 23i along c. Depending on the polarisation, it reflects 86% across c and 71% along c, a contrast of 15 points.", "The absorption of a small sphere of it in water has no strong, clear peak between 0.5 and 5 eV, but rises to 165 μm² per μm³ by 5 eV. The sphere's plasmon needs ε₁ near −3.5 and a small ε₂."]}, "run_times": {"this_property": ["r²SCAN single point with independent-particle optics (11 atoms, 484 k-points, 129 bands, k·p interpolation between the k-points): 77 s on 4 vCPUs (AMD EPYC)."]}}